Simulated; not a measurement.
{"formula": "Eu4As2O", "space_group": "I4/mmm", "property": "surface energy and work function", "of": {"face": "(1 0 1)", "terminations": ["EuO, with Eu at 0.78 Å beneath it as cut", "Eu, with As at 0.87 Å beneath it as cut"]}, "method": {"name": "r²SCAN+rVV10 on a slab", "program": "dft", "known_error": "In our r²SCAN tests on four faces of Fe and Ni, work functions were 0.25 to 1.0 eV too low, and Fe's mean surface energy matched measurement; other magnets' are untested."}, "notes": ["The slab was started in the crystal's magnetic order, and no other was tried at the face.", "The surface stress is rough: in our test on one face of a metal, it went from 0.8 to 1.9 N/m with the mesh and the thickness.", "The moments are sizes, for each element's outermost atoms, however deep those lie. Each is within a sphere whose radius is about 0.4 of its atom's shortest bond, so a change in that bond at the face changes the value by that alone.", "The slab's two sides differ, so its energy and stress are their means, and any pair of numbers is in the order of the terminations.", "The slab is bare and stoichiometric. A learned potential (PET-OMat) chose its cut and starting positions, from which r²SCAN+rVV10 relaxed it, with its middle held. A reconstruction may have been missed, and no other thickness was tried.", "The remaining notes are on the crystal's structure and ground state.", "r²SCAN can make the volume of a compound of divalent Eu 5% too small."], "caution": "The crystal's structure or ground state is in some doubt; see the notes after the results.", "values": {"mean_surface_energy_J_per_m2": 0.84, "work_function_eV": [2.09, 2.61], "mean_tensile_surface_stress_averaged_over_directions_N_per_m": 0.7, "outer_atoms_move_out_from_slab_middle_A": [{"Eu": 0.15, "O": -0.13}, {"Eu": -0.56}], "moment_within_spheres_of_topmost_atoms_μB": [{"Eu": 6.7}, {"Eu": 6.85}], "their_moment_within_spheres_in_the_crystal_μB": [{"Eu": 6.56}, {"Eu": 6.81}]}, "structure": {"cell": {"a": 4.71, "c": 15.83}, "sites": [["Eu", "4c", 0, 0.5, 0], ["Eu", "4e", 0, 0, 0.1725], ["As", "4e", 0, 0, 0.3647], ["O", "2a", 0, 0, 0]], "relaxed_in": "r²SCAN+rVV10", "starting_structure": "a measured one from the Crystallography Open Database", "slab": {"atoms": 21, "thickness_A": 13.5, "surface_cell": {"a": 4.71, "b": 8.59, "gamma": 105.9}}}, "ground_state": {"method": "r²SCAN+rVV10", "program": "dft", "energy_above_hull_meV_per_atom": 3, "magnetic_order": "ferromagnetic"}, "notes_on_the_results": {"notes": ["The cut breaks 15.4 Eu–As (3.18 to 3.38 Å), 15.4 Eu–Eu (3.33 to 3.61 Å) and 5.1 Eu–O (2.36 to 2.73 Å) bonds per nm², for the two new faces together.", "Another cut of this face gives 0.83 J/m².", "The remaining notes are on the crystal's structure and ground state.", "Its volume ends 6% smaller than in the measured structure from which it began, which is beyond the usual error.", "r²SCAN puts europium's filled 4f states too high, which often closes a gap, and then makes its magnetic order unreliable. In that functional the crystal's electrons nearly fill whole bands, so the real one may well be a semiconductor.", "r²SCAN+rVV10 can choose the wrong magnetic order in a metal."]}, "run_times": {"this_property": ["The learned potential PET-OMat, first guess at the structure, which DFT may not use (7 atoms): 7 s on 4 vCPUs (Intel Xeon).", "The learned potential PET-OMat, screening and relaxations of candidate slabs, 3 runs (at most 96 atoms): from 29 s (1 face) to 2.2 min (14 faces) on 16 vCPUs, summing to 3.5 min.", "r²SCAN+rVV10 relaxation in a fixed cell, 4 runs (spin-polarised, cell with vacuum, 5 steps): from 39 s (14 atoms, 64 k-points) to 6.3 min (42 atoms, 24 k-points) on 16 vCPUs, summing to 15 min.", "r²SCAN+rVV10 single point, 8 runs (spin-polarised): from 40 s (7 atoms, 1,296 k-points) to 7.8 min (42 atoms, 48 k-points, cell with vacuum) on 16 vCPUs, summing to 24 min.", "Together these used 11 vCPU-hours.", "These runs were for 4 cuts of its faces together."]}}